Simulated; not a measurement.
{"formula": "LiCrGeO4", "space_group": "Imma", "property": "relaxed structure and formation energy", "method": {"name": "r²SCAN+U (U = 1 eV on Cr)", "program": "dft", "known_error": "On oxides and halides with a U in our tests, it missed measured formation enthalpies by 0.03 eV per atom and volumes by 1% on average. Its competing phases and elements may have used any of our builds. Put on one zero, their energies agreed within 0.13 meV per atom in nine of ten, but about one magnetic run in fifty ended in another state."}, "notes": ["A learned potential took the relaxation's first steps, and DFT finished it. No distortion of lower symmetry was looked for, except any that an order of spins or orbitals brings, so the crystal may be unstable against one.", "The hull is built from a list of measured and predicted phases of these elements, in the same method. Most of those were relaxed by a learned potential and then loosely by DFT, which in a few left the potential's cell as it was.", "The energies of the metals with a U, and of O₂, F₂ and Cl₂, each have a shift that is fitted to measured formation enthalpies.", "A label such as O1 counts that element's sites, in the structure's order.", "The formation energy is relative to bcc Li, Cr's fitted energy, diamond Ge and O₂'s fitted energy.", "Our list of phases has no other structure of this formula, so none was compared.", "In our tests on oxides, the gap in r²SCAN with a U missed measured ones by 0.5 eV on average, and was about as often too wide as too narrow.", "r²SCAN+U can choose the wrong magnetic order, or give one to a crystal that really has none."], "structure": {"cell": {"a": 5.756, "b": 5.838, "c": 8.253}, "sites": [["Li", "4e", 0, 0.25, 0.6182], ["Cr", "4a", 0, 0, 0], ["Ge", "4c", 0.25, 0.25, 0.25], ["O", "8h", 0, 0.0295, 0.242], ["O", "8i", 0.2321, 0.25, 0.0231]], "relaxed_in": "r²SCAN+U (U = 1 eV on Cr)", "before_relaxation": {"source": "a calculated one, made by putting other elements into a structure from the Materials Project or the Crystallography Open Database and relaxing it with the learned potential PET-OMat", "space_group": "Imma", "cell": {"a": 5.839, "b": 5.978, "c": 8.352}, "sites": [["Li", "4e", 0, 0.25, 0.6165], ["Cr", "4a", 0, 0, 0], ["Ge", "4c", 0.25, 0.25, 0.25], ["O", "8h", 0, 0.0303, 0.2433], ["O", "8i", 0.2305, 0.25, 0.0221]]}}, "values": {"formation_energy_eV_per_atom": -2.24, "energy_above_hull_meV_per_atom": 0, "band_gap_eV": 3.18, "gap_is_direct": false, "least_direct_gap_eV": 3.59, "density_g_per_cm3": 4.68, "volume_Å3_per_atom": 9.91, "magnetic_order": "antiferromagnetic", "kind_of_order_is_decided_in_this_method": true, "net_moment_μB_per_formula_unit": 0.0, "dimensions_of_bonding": 3, "is_polar": false, "nearest_neighbours_Å": {"Ge–O": 1.88, "Li–O": 1.93, "Cr–O": 1.99}, "neighbours": {"Li": "4 O (2 at 1.93 and 2 at 2.00 Å) [LiO₄ tetrahedron]", "Cr": "6 O (4 at 1.99 and 2 at 2.00 Å) [CrO₆ octahedron, angles 81 to 99°]", "Ge": "6 O (2 at 1.88 and 4 at 1.93 Å) [GeO₆ octahedron, angles 84 to 96°]", "O1": "2 Ge at 1.93 Å, 1 Li at 2.00 Å and 1 Cr at 2.00 Å", "O2": "1 Ge at 1.88 Å, 1 Li at 1.93 Å and 2 Cr at 1.99 Å"}, "shortest_distances_of_other_pairs_Å": {"Ge–Ge": 2.88, "Cr–Ge": 2.91, "Cr–Cr": 2.92, "Li–Ge": 3.36, "Li–Cr": 3.37, "Li–Li": 3.51}, "lowest_mixture_of_other_formulas": [{"formula": "Li2GeO3", "space_group": "C2/c", "share_of_atoms": 0.429, "formation_energy_eV_per_atom": -2.207, "structure_is_by_analogy": true}, {"formula": "Cr2O3", "space_group": "R-3c", "share_of_atoms": 0.357, "formation_energy_eV_per_atom": -2.375, "structure_is_from": "the Materials Project"}, {"formula": "GeO2", "space_group": "P4_2/mnm", "share_of_atoms": 0.214, "formation_energy_eV_per_atom": -1.917, "structure_is_from": "the Materials Project"}], "energy_above_that_mixture_meV_per_atom": -35}, "measured": ["Measured on LiGeCrO4 (spinel, Fd-3m): density 4.72 g/cm³ (X-ray density)."], "notes_on_the_results": {"notes": ["Through its 4 O, Li shares corners with 6 Cr and 6 Ge. Through its 6 O, Cr shares edges with 2 Cr and 4 Ge, and corners with 6 Li. Through its 6 O, Ge shares edges with 4 Cr and 2 Ge, and corners with 6 Li.", "The Li₂GeO₃ in the mixture lies 5 meV per atom below a measured form, which is in space group Cmc2_1 (COD 8103600).", "The relaxed crystal is itself among the listed phases, one from Alexandria.", "Occupations of the d shells' natural orbitals, out of 1 for each spin, with U = 1 eV on Cr: Cr, majority 0.99, 0.98 × 2, 0.32, 0.31 and minority 0.25, 0.24, 0.10, 0.07, 0.06.", "The band gap is indirect, from the zone-boundary point k = (0.5, 0.5, 0) to Γ. The least direct gap lies at the zone-boundary point k = (0.5, 0.5, 0). Here k is in the reciprocal axes of the conventional cell."]}, "run_times": {"relaxation_and_ground_state": ["The learned potential PET-OMat, first guess at the structure, which DFT may not use (14 atoms): 7 s on 4 vCPUs (Intel Xeon).", "r²SCAN+U single point, 11 runs: from 7 s (14 atoms, 72 k-points, spin-polarised, light settings) to 21 s (28 atoms, 32 k-points, spin-polarised, light settings) on 4 vCPUs, summing to 2.3 min.", "r²SCAN+U single point, 6 runs (spin-polarised): from 7 s (14 atoms, 300 k-points) to 31 s (56 atoms, 80 k-points) on 16 vCPUs (AMD EPYC), summing to 75 s.", "r²SCAN+U relaxation, 4 runs (spin-polarised): from 9 s (14 atoms, 4×4×4 k-mesh, 6 steps) to 24 s (56 atoms, 16 k-points, 6 steps) on 16 vCPUs, summing to 62 s.", "r²SCAN+U single point with band energies, 3 runs (14 atoms, 320 k-points, spin-polarised): from 11 s (bands at 43 k-points) to 20 s (bands at 136 k-points) on 16 vCPUs, summing to 48 s.", "Together these used 59 vCPU-minutes."]}}